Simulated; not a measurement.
{"formula": "NiRhAsO6", "space_group": "P-31c", "property": "electric field gradients and quadrupole couplings", "method": {"name": "r²SCAN+U (U = 2.4 eV on Ni)", "program": "our DFT code", "known_error": "In our tests on 74 crystals, none a known magnet or with a U, 83 quadrupole couplings lay typically 10% from the measured ones, but small ones can be far off, and in four salts with nearly degenerate d orbitals Fe's Mössbauer splittings were mostly 1.6 to 3 times too large."}, "notes": ["The gradients are for atoms at rest. Vzz is the tensor's principal value of largest size. A coupling is the size of eQVzz/h, for the isotope's tabulated quadrupole moment Q (Stone, IAEA, INDC(NDS)-0833, 2021).", "The gradient at Ni is less sure than the known error says. In our repeats of gradients over 0.3 × 10²¹ V/m² that passed our other checks, our DFT code's and VASP's sizes differed by over a quarter at 17 of 48 sites of Ni and 12 of 44 of Ir, against 4% of all others.", "The gradients are those of the magnetic state, whose order, uneven filling of the orbitals or slight distortion can give a site a gradient or an asymmetry that the structure's symmetry forbids. Where it makes a site's atoms differ, the largest is given. An NQR line leaves out the hyperfine field of that order, which would split it.", "The remaining notes are on the crystal's structure and ground state.", "r²SCAN+U can choose the wrong magnetic order, or give one to a crystal that really has none."], "caution": "Some of these results are doubtful; see the notes after them.", "structure": {"cell": {"a": 4.929, "c": 8.638}, "sites": [["Ni", "2b", 0, 0, 0], ["Rh", "2c", "1/3", "2/3", 0.25], ["As", "2d", "2/3", "1/3", 0.25], ["O", "12i", 0.0174, 0.3616, 0.6329]], "relaxed_in": "r²SCAN+U (U = 2.4 eV on Ni)", "starting_structure": "a calculated one from the Alexandria database"}, "values": {"sites": {"Ni": {"Vzz_1e21_V_per_m2": -0.69, "asymmetry": 0.0, "isotope": "61Ni", "quadrupole_coupling_size_MHz": 2.72, "highest_NQR_line_MHz": 1.36}, "Rh": {"Vzz_1e21_V_per_m2": -0.14, "asymmetry": 0.0}, "As": {"Vzz_1e21_V_per_m2": 2.47, "asymmetry": 0.0, "Vzz_axis": "along c", "isotope": "75As", "quadrupole_coupling_size_MHz": 18.6, "highest_NQR_line_MHz": 9.28}, "O": {"Vzz_1e21_V_per_m2": -9.2, "asymmetry": 0.39, "isotope": "17O", "quadrupole_coupling_size_MHz": 5.7, "highest_NQR_line_MHz": 1.66}}}, "ground_state": {"method": "r²SCAN+U", "program": "our DFT code", "energy_above_hull_meV_per_atom": 86, "magnetic_order": "ferrimagnetic"}, "notes_on_the_results": {"notes": ["By Löwdin's projections, As's p orbital along the axis of Vzz holds 0.64 electrons, and the two across it 0.67 each on average. These counts move charge from anions to cations, so they compare only between sites with like neighbours, and to about 0.03 electron. In our tests an imbalance of under 0.2 electron followed the gradient poorly.", "At Ni, Rh and O, a coarser mesh of k-points may change the gradient by up to a quarter, or by 0.04 × 10²¹ V/m² where it is small.", "The remaining notes are on the crystal's structure and ground state.", "The Ni and Rh ions lie on a symmetry axis and, by a rough count from the net moment, may have their d level partly filled, and no run started from a Jahn–Teller distortion that alternates from ion to ion. So r²SCAN+U could have missed a gap that needs such a distortion, or an order of the orbitals or charges.", "The electrons with a U may settle in several states, and this is the lowest that a search found in this cell.", "The crystal comes out as a metal with its U, which suits insulators: a U favours moments, and an order of charges or orbitals that would open a gap can be missed.", "The ground state leaves out spin–orbit coupling, which is strong on Rh, and can change or remove the moments, and with them the order and any gap."]}, "run_times": {"this_property": ["Our DFT code, r²SCAN+U single point with electric field gradients, 2 runs (18 atoms, spin-polarised): 30 s (600 k-points) and 52 s (1,296 k-points) on 16 vCPUs (AMD EPYC).", "Our DFT code, r²SCAN+U single point (18 atoms, 600 k-points, spin-polarised): 36 s on 16 vCPUs (AMD EPYC).", "Together these used 31 vCPU-minutes."]}}